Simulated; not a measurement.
{"formula": "Cr2(SO4)3", "space_group": "R-3", "property": "relaxed structure and ground state", "method": {"name": "r²SCAN+U (U = 1 eV on Cr)", "program": "dft", "in_general": "The crystal is relaxed with density functional theory in a plane-wave PAW code, using r²SCAN+U, with spin. That is r²SCAN, a meta-GGA functional, with Dudarev's U of 1.4 eV on Ti, 1 eV on V, 1 eV on Cr, 1.7 eV on Mn, 2.5 eV on Fe, 2.3 eV on Co, 2.4 eV on Ni, 2.7 eV on Mo and 3 eV on W. DFT starts from a learned potential's guess (PET-MAD or PET-OMat) where that lies near the starting structure, and from the starting structure too where the guess goes far. A few collinear magnetic orders are tried wherever a moment survives, and the relaxation keeps the starting symmetry unless such an order, or an order of the orbitals, lowers it. All this is at 0 K, for perfectly ordered crystals, without zero-point energy, spin–orbit coupling or long-range dispersion forces. Each U acts on the metal's d orbitals, made orthogonal to its neighbours' orbitals. Shinagawa et al. fitted the values to oxides' enthalpies and cathodes' voltages (2026, arXiv:2611.35542), and we refitted V's and Fe's to measured enthalpies, since theirs act on other orbitals and are too strong on these. With a U the d electrons can settle in several states. So where a magnetic ion's electrons have a choice of orbitals, or a magnet has little or no gap, the DFT code searches for the lowest state within the cell. Where its orbitals have less symmetry than the crystal, the atoms are free to follow. Bonding puts some charge into orbitals that are formally empty, most often under 0.4 of an electron for each orbital and spin, but up to about 0.75 in those that point at the anions around trivalent or tetravalent Mn or Ni. So a d shell's printed occupations add up to more than its ion's count, by about 0.3 for a divalent ion in an oxide, 1 for a trivalent one, 2 for a tetravalent one, and 2 to 4.5 where it is formally empty.", "caveats": ["The reference energies of O₂, F₂, Cl₂ and each metal with a U, and most values of U, were fitted to measured formation enthalpies, which may have included this crystal's."]}, "structure": {"cell": {"a": 8.139, "c": 22.098}, "sites": [["Cr", "6c", 0, 0, 0.1439], ["Cr", "6c", 0, 0, 0.3484], ["S", "18f", 0.0023, 0.2907, 0.7493], ["O", "18f", 0.0086, 0.8022, 0.1926], ["O", "18f", 0.0373, 0.2071, 0.0889], ["O", "18f", 0.0865, 0.2268, 0.7018], ["O", "18f", 0.0869, 0.2293, 0.4]], "relaxed_in": "r²SCAN+U (U = 1 eV on Cr)", "starting_structure": "a measured one from the Crystallography Open Database", "before_relaxation": {"space_group": "R-3", "cell": {"a": 8.124, "c": 21.944}, "sites": [["Cr", "6c", 0, 0, 0.1439], ["Cr", "6c", 0, 0, 0.3492], ["S", "18f", 0.0023, 0.2908, 0.7493], ["O", "18f", 0.0073, 0.8036, 0.1927], ["O", "18f", 0.0349, 0.2049, 0.0891], ["O", "18f", 0.0824, 0.2252, 0.7009], ["O", "18f", 0.0849, 0.2271, 0.4008]]}}, "values": {"volume_Å3_per_atom": 12.43, "density_g_per_cm3": 3.08, "formation_energy_eV_per_atom": -1.794, "band_gap_eV": 3.24, "least_direct_gap_eV": 3.3, "magnetic_order": "antiferromagnetic", "net_spin_moment_μB_per_formula_unit": 0.0, "largest_atomic_spin_moment_μB": 2.43}, "measured": ["Measured at an unlisted temperature: a = 8.124 Å and c = 21.944 Å (Zeitschrift für Kristallographie 204, 57, 1993; COD 9011500). The relaxed volume is 1.1% larger. In the measured cell, the relaxed fractional coordinates put every atom within 0.04 Å of its measured place."], "notes_on_the_results": {"notes": ["Relaxed Cr₂(SO₄)₃: space group R-3, 34 atoms in the primitive cell, 12.43 Å³ per atom, 3.08 g/cm³", "Neighbours: Cr1 and Cr2 have 6 O at 1.96 to 1.99 Å [CrO₆ octahedron, angles 84 to 98°]. S has 4 O (3 at 1.47 and 1 at 1.48 Å). O1, O2, O3 and O4 have 1 S at 1.47 to 1.48 Å and 1 Cr at 1.96 to 1.99 Å (S–O–Cr 136 to 152°).", "Formation energy: −1.794 eV per atom, from Cr's fitted energy, orthorhombic S₈ (space group Fddd) and O₂'s fitted energy.", "Magnetism: antiferromagnetic, with no net moment. Spins are opposed in all of the Cr1–Cr2 pairs at 4.52 Å and in all of the Cr2–Cr2 pairs at 4.75 Å. The spins form alternating (012) layers, 2.4 to 3.5 Å apart. The moments within atomic spheres, whose radii are about 0.4 of each atom's shortest bond and so grow with it, are Cr1 ±2.43, Cr2 ±2.43 μB.", "This is the lowest state found from 19 collinear starts. On the structure relaxed from parallel spins, rougher runs with fewer k-points give the states these energies in meV per Cr, by the share of pairs that are opposed: this order (all of Cr1–Cr2 at 4.52 Å, all of Cr2–Cr2 at 4.75 Å and all of Cr1–Cr1 at 4.81 Å), −2.3; all of Cr1–Cr2 at 4.52 Å, 2/3 of Cr2–Cr2 at 4.75 Å and 2/3 of Cr1–Cr1 at 4.81 Å, −1.4; all of Cr1–Cr2 at 4.52 Å, all of Cr2–Cr2 at 4.75 Å and none of Cr1–Cr1 at 4.81 Å, −1.4; parallel, 0. With the full k-points, and relaxed only where that promised a gain, this state lies 2.3 meV per Cr below parallel spins. Relaxing this order promised next to no gain, so its structure is the one to which the parallel start relaxed. The list leaves out further states, from −0.6 up.", "Occupations of the d shells' natural orbitals, out of 1 for each spin, with U = 1 eV on Cr: Cr1, majority 0.97 × 3, 0.27 × 2 and minority 0.21 × 2, 0.08 × 3; Cr2, majority 0.97 × 3, 0.27 × 2 and minority 0.22 × 2, 0.09, 0.08 × 2.", "Band gap (r²SCAN+U): 3.24 eV, indirect, from the zone-boundary point k = (0.5, 0, 0.5) to the zone-boundary point k = (0, 0.5, 1). The least direct gap is 3.30 eV, at a point near k = (0.02, 0.28, 0.45). Here k is in the reciprocal axes of the conventional cell."]}, "run_times": {"this_calculation": ["The learned potential PET-OMat, first guess at the structure, which DFT may not use (34 atoms): 10 s on 4 vCPUs (AMD EPYC).", "r²SCAN+U single point, 17 runs (spin-polarised): from 6 s (34 atoms, 32 k-points, light settings) to 26 s (34 atoms, 98 k-points) on 16 vCPUs (AMD EPYC), summing to 3.7 min.", "r²SCAN+U single point, 6 runs (34 atoms, 16 k-points, spin-polarised, light settings): 9 to 19 s each on 4 vCPUs (AMD EPYC), summing to 80 s.", "r²SCAN+U relaxation (34 atoms, 25 k-points, spin-polarised, 6 steps): 14 s on 16 vCPUs (AMD EPYC).", "r²SCAN+U single point (34 atoms, 16 k-points, light settings): 12 s on 4 vCPUs (AMD EPYC).", "r²SCAN+U single point with band energies, 3 runs (34 atoms, 98 k-points, spin-polarised): from 44 s (bands at 30 k-points) to 65 s (bands at 59 k-points) on 16 vCPUs (AMD EPYC), summing to 2.6 min.", "Together these used 1.9 vCPU-hours."]}}